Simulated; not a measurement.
{"formula": "RbAuI3", "space_group": "C2/m", "property": "relaxed structure and ground state", "method": {"name": "B3LYP", "program": "dft", "in_general": "The crystal is relaxed with density functional theory in a plane-wave PAW code, using B3LYP, a hybrid functional that was fitted to molecules, with a fifth of exact exchange, with spin. DFT starts from a learned potential's guess (PET-MAD or PET-OMat) where that lies near the starting structure, and from the starting structure too where the guess goes far. A few collinear magnetic orders are tried wherever a moment survives, and the relaxation keeps the starting symmetry unless such an order lowers it. All this is at 0 K, for perfectly ordered crystals, without zero-point energy, spin–orbit coupling, a Hubbard U or long-range dispersion forces. Here r²SCAN relaxes each crystal first and searches its magnetic orders. B3LYP then relaxes it again on a coarser k-mesh, and its energy is corrected to the usual mesh by the change that r²SCAN shows between the two. In HSE06, where we tested it, that leaves an error of about 2 meV per atom in an insulator, and up to 20 in a metal. Where both functionals give a crystal no moments and a gap of over 0.15 eV, and r²SCAN shows that the coarser mesh displaces its structure, that is corrected in the same way.", "caveats": ["Spin–orbit coupling, which is left out, may narrow this gap. In our tests on 207 iodides, pooled over methods from PBE and r²SCAN to hybrids and G₀W₀, it took 0.2 eV off the gap in the median, and up to 0.5."]}, "values": {"volume_Å3_per_atom": 50.47, "density_g_per_cm3": 4.36, "formation_energy_eV_per_atom": -0.82, "band_gap_eV": 1.85, "least_direct_gap_eV": 1.96, "magnetic_order": "none"}, "structure": {"cell": {"a": 13.473, "b": 8.202, "c": 9.901, "beta": 112.71}, "sites": [["Rb", "4i", 0.2085, 0, 0.7308], ["Au", "2a", 0, 0, 0], ["Au", "2d", 0, 0.5, 0.5], ["I", "4i", 0.2097, 0, 0.1145], ["I", "8j", 0.0614, 0.2689, 0.3561]], "relaxed_in": "B3LYP", "starting_structure": "a measured one from the Crystallography Open Database", "before_relaxation": {"space_group": "C2/m", "cell": {"a": 13.594, "b": 7.932, "c": 8.725, "beta": 119.74}, "sites": [["Rb", "4i", 0.2328, 0, 0.7357], ["Au", "2a", 0, 0, 0], ["Au", "2d", 0, 0.5, 0.5], ["I", "4i", 0.2172, 0, 0.1493], ["I", "8j", 0.0357, 0.2656, 0.3177]]}}, "measured": ["Measured at 295 K: a = 13.594 Å, b = 7.932 Å, c = 8.725 Å and β = 119.74° (Matsushita et al., Acta Crystallographica E, 2005; COD 2206809). The relaxed volume is 23.6% larger. In the measured cell, the relaxed fractional coordinates put the farthest atom 0.34 Å from its measured place. One Rb atom's 9 nearest I in the measured crystal lie at a mean of 3.94 Å, and in the relaxed one the same atoms lie at a mean of 4.09 Å. Either the calculation or the measurement may be at fault, since published coordinates are often much less sure than the cell."], "notes_on_the_results": {"notes": ["Relaxed RbAuI₃: space group C2/m, 10 atoms in the primitive cell, 50.47 Å³ per atom, 4.36 g/cm³", "Neighbours: Rb has 9 I at 3.79 to 4.37 Å. Au1 has 2 I at 2.61 Å (180° apart). Au2 has 4 I at 2.69 Å [AuI₄ square]. I1 has 1 Au at 2.61 Å and 3 Rb (1 at 3.79 and 2 at 4.37 Å). I2 has 1 Au at 2.69 Å and 3 Rb (1 at 4.00, 1 at 4.05 and 1 at 4.11 Å).", "Formation energy: −0.820 eV per atom, from bcc Rb (space group Im-3m), fcc Au (space group Fm-3m) and solid I₂ (space group Cmce).", "Magnetism: no moments.", "r²SCAN had relaxed the crystal to 42.15 Å³ per atom.", "Band gap (B3LYP): 1.85 eV, indirect, from the zone-boundary point k = (1, 0, 0) to the zone-boundary point k = (0.5, 0.5, 0). The least direct gap is 1.96 eV, at the zone-boundary point k = (0.5, 0.5, 0). Spin–orbit coupling, which is left out, may narrow this gap. In our tests on 207 iodides, pooled over methods from PBE and r²SCAN to hybrids and G₀W₀, it took 0.2 eV off the gap in the median, and up to 0.5. On this structure r²SCAN's gap is 0.93 eV, and its least direct gap is 1.04 eV. Here k is in the reciprocal axes of the conventional cell."]}, "run_times": {"this_calculation": ["r²SCAN single point, 4 runs (10 atoms): from 12 s (18 k-points) to 29 s (96 k-points) on 4 vCPUs (Intel Xeon), summing to 79 s.", "r²SCAN relaxation, 3 runs (10 atoms): from 8 s (96 k-points, 2 steps) to 20 s (48 k-points, 8 steps) on 16 vCPUs, summing to 38 s.", "B3LYP relaxation, 2 runs (10 atoms): 31 s (18 k-points, 2 steps) and 2.0 min (3×3×3 k-mesh, 8 steps) on 16 vCPUs.", "r²SCAN single point with band energies, 3 runs (10 atoms, 48 k-points): from 9 s (bands at 47 k-points) to 17 s (bands at 106 k-points) on 16 vCPUs, summing to 38 s.", "B3LYP single point (10 atoms, 30 k-points): 24 s on 32 vCPUs (AMD EPYC).", "B3LYP single point with band energies (10 atoms, 30 k-points, bands at 3 k-points): 44 s on 32 vCPUs (Intel Xeon).", "Together these used 1.7 vCPU-hours."]}}